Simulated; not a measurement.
{"series": "HfO2 with 4 Y on cation sites and 2 anion vacancies, in a cell of 32 formula units, as a (111) film", "what_changes": "the strain", "about": "These values are gathered from the members' own records, and the series may have further members that aren't given here. A pair of members is compared in the methods that have both. The methods disagree on it if two put it in opposite orders, each by more than any stated margin, and it's otherwise too close to tell if one is within that margin. Signs are counted likewise. A percentage is null where the mean size is within the margin. Agreement between methods doesn't show that they're right.", "quantities": [{"quantity": "the monoclinic (P2₁/c) phase's energy over that of the polar phase in the film's named orientation, in meV per formula unit"}, {"quantity": "the tetragonal (P4₂/nmc) phase's energy over that of the polar phase in the film's named orientation, in meV per formula unit"}, {"quantity": "the best-oriented polar phase's energy over that of the polar phase in the film's named orientation, in meV per formula unit"}, {"quantity": "the polar phase's gap, in eV", "methods_and_checks": ["DFT, from structures that the learned potential PET-MAD proposed. Each semilocal functional has its own relaxations, and any other method is a single point on those of r²SCAN+rVV10. A film is a bulk cell, strained from its own composition's stress-free polar phase. The gap counts a defect's level. The nearest checks against measurements follow. The HSE06 gap, against a film of Hf0.5Zr0.5O2: 6% too high on 1 value (mark 10%). This met our marks."], "agreement": {"margin": 0.03, "all methods": {"on_each_pair's_order": {"agree": 1, "disagree": 0, "too_close_to_tell": 2}}, "r²SCAN against r²SCAN+rVV10": {"on_each_pair's_order": {"agree": 2, "disagree": 0, "too_close_to_tell": 1}, "mean_difference": 0.0667, "mean_absolute_difference_as_percent_of_the_mean_size": 1.6}, "PBEsol against r²SCAN+rVV10": {"on_each_pair's_order": {"agree": 2, "disagree": 0, "too_close_to_tell": 1}, "mean_difference": -0.443, "mean_absolute_difference_as_percent_of_the_mean_size": 10.3}, "LDA against r²SCAN+rVV10": {"on_each_pair's_order": {"agree": 1, "disagree": 0, "too_close_to_tell": 2}, "mean_difference": -0.463, "mean_absolute_difference_as_percent_of_the_mean_size": 10.8}, "HSE06 against r²SCAN+rVV10": {"on_each_pair's_order": {"agree": 2, "disagree": 0, "too_close_to_tell": 1}, "mean_difference": 1.15, "mean_absolute_difference_as_percent_of_the_mean_size": 26.7}}}, {"quantity": "the barrier to uniform reversal by the tetragonal structure, in meV per formula unit"}, {"quantity": "the barrier to uniform reversal across the cation planes, in meV per formula unit"}, {"quantity": "the barrier on the lowest free path found, in meV per formula unit"}, {"quantity": "the polarisation that reverses by the tetragonal structure, in μC/cm²", "methods_and_checks": ["DFT, from structures that the learned potential PET-MAD proposed. Each semilocal functional has its own relaxations, and any other method is a single point on those of r²SCAN+rVV10. A film is a bulk cell, strained from its own composition's stress-free polar phase. The nearest checks against measurements follow, for r²SCAN+rVV10. The polarisation by the tetragonal route, against spontaneous ones inferred from Y-doped HfO2 films: 12% off on 3 values (mark 20%). This met our marks. That polarisation, against √3 times the remanent one of (111) HfO2 films with Ce, Y or Zr: 2.1 times as large on 5 values (mark 20%); the changes are 46% off; 2 of 2 go the right way. This missed our marks. A remanent value counts only the part of a film that is polar and switches."], "agreement": {"margin": 0.3, "all methods": {"on_each_pair's_order": {"agree": 1, "disagree": 0}}, "r²SCAN against r²SCAN+rVV10": {"on_each_pair's_order": {"agree": 1, "disagree": 0}, "mean_difference": -1.1, "mean_absolute_difference_as_percent_of_the_mean_size": 3.0}, "PBEsol against r²SCAN+rVV10": {"on_each_pair's_order": {"agree": 1, "disagree": 0}, "mean_difference": 0.65, "mean_absolute_difference_as_percent_of_the_mean_size": 1.8}}}, {"quantity": "the polarisation that reverses across the cation planes, in μC/cm²", "methods_and_checks": ["DFT, from structures that the learned potential PET-MAD proposed. Each semilocal functional has its own relaxations, and any other method is a single point on those of r²SCAN+rVV10. A film is a bulk cell, strained from its own composition's stress-free polar phase. The nearest checks against measurements follow, for r²SCAN+rVV10. The polarisation by the tetragonal route, against spontaneous ones inferred from Y-doped HfO2 films: 12% off on 3 values (mark 20%). This met our marks. That polarisation, against √3 times the remanent one of (111) HfO2 films with Ce, Y or Zr: 2.1 times as large on 5 values (mark 20%); the changes are 46% off; 2 of 2 go the right way. This missed our marks. A remanent value counts only the part of a film that is polar and switches."], "agreement": {"margin": 0.3, "all methods": {"on_each_pair's_order": {"agree": 3, "disagree": 0}}, "r²SCAN against r²SCAN+rVV10": {"on_each_pair's_order": {"agree": 3, "disagree": 0}, "mean_difference": 0.7, "mean_absolute_difference_as_percent_of_the_mean_size": 1.0}, "PBEsol against r²SCAN+rVV10": {"on_each_pair's_order": {"agree": 3, "disagree": 0}, "mean_difference": 0.0, "mean_absolute_difference_as_percent_of_the_mean_size": 0.5}, "LDA against r²SCAN+rVV10": {"on_each_pair's_order": {"agree": 1, "disagree": 0}, "mean_difference": 0.55, "mean_absolute_difference_as_percent_of_the_mean_size": 0.8}}}]}